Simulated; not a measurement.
{"formula": "Mg0.5Zn0.5Se", "space_group": "P6_3mc", "property": "random alloy", "of": {"alloy": "Mg1-xZnxSe", "x": 0.5}, "method": {"name": "r²SCAN+rVV10 on a special quasirandom cell of 96 atoms, at 0 K and without the entropy of mixing; the gap is HSE06's without spin–orbit coupling, self-consistent on one k-point, plus what a dense mesh adds in the end members, and with degenerate band edges averaged", "program": "The DFT code, and icet 4.0 for the arrangement", "known_error": "In our tests on 14 alloys of tetrahedral semiconductors, the gap (with spin–orbit coupling, where that was calculated) was on average 0.2 eV narrower than the measured one (mostly at low temperature); outside the nitrides the bowing was on average 0.1 eV off, and usually too small; and six alloys' interaction parameters lay on average 0.03 eV from those fitted to phase diagrams, usually above."}, "notes": ["The gap with spin–orbit coupling is HSE06's, less the 0.11 eV that the coupling takes from the end members' gaps in r²SCAN+rVV10, in proportion.", "The distances are means over each shared site's 4 nearest atoms.", "The formation energy is relative to hcp Zn, hcp Mg and trigonal Se."], "structure": {"cell": {"a": 4.093, "c": 6.678}, "sites": [[{"Mg": 0.5, "Zn": 0.5}, "2b", "1/3", "2/3", 0], ["Se", "2b", "1/3", "2/3", 0.3758]], "relaxed_in": "r²SCAN+rVV10", "starting_structure": "one between the relaxed MgSe and ZnSe, both begun in the structure of MgSe, which is a calculated one from the Materials Project"}, "values": {"band_gap_eV": 3.01, "band_gap_with_spin_orbit_eV": 2.9, "gap_type": "direct", "valence_top_at": "Γ", "conduction_bottom_at": "Γ", "bowing_at_this_x_eV": 0.35, "end_members_gaps_in_this_structure_eV": {"MgSe": 3.68, "ZnSe": 2.52}, "mixing_energy_meV_per_atom": 14.1, "interaction_parameter_eV_per_shared_site": 0.113, "formation_energy_eV_per_atom": -1.125, "density_g_per_cm3": 4.25, "volume_Å3_per_atom": 24.22, "volume_above_vegards_law_percent": 0.0, "mean_nearest_neighbour_distances_Å": {"Mg–Se": 2.55, "Zn–Se": 2.46}}, "ground_state": {"method": "r²SCAN+rVV10", "program": "dft", "energy_above_hull_meV_per_atom": 26}, "notes_on_the_results": {"notes": ["Among measured and predicted phases the hull is of MgSe (Fm-3m) and ZnSe (F-43m), and lies 12 meV per atom below the end members in this structure, from which the mixing energy is taken.", "The structure is the supercell's average, in MgSe's symmetry, and the atoms lie up to 0.16 Å from its sites. A learned potential took the relaxation's first steps, and DFT finished it.", "Another structure of this formula, one from Alexandria in space group Pna2_1, lies 2 meV per atom below the crystal, which counts as a tie, and has nearly the same volume."]}, "run_times": {"this_property": ["r²SCAN+rVV10 single point, 6 runs (4 atoms): from 5 s (144 k-points, spin-polarised) to 19 s (486 k-points) on 4 vCPUs, summing to 54 s.", "r²SCAN+rVV10 relaxation, 2 runs (4 atoms, 144 k-points, 4 steps): 5 to 7 s each on 4 vCPUs (AMD EPYC).", "r²SCAN+rVV10 relaxation (96 atoms, 2×2×2 k-mesh, 3 steps): 1.9 min on 16 vCPUs (AMD EPYC).", "r²SCAN+rVV10 single point with band energies, 6 runs (4 atoms): from 5 s (144 k-points, bands at 3 k-points) to 9 s (144 k-points, bands at 88 k-points) on 4 vCPUs, summing to 40 s.", "r²SCAN+rVV10 single point with band energies (96 atoms, 1 k-point, bands at 1 k-point): 27 s on 16 vCPUs (AMD EPYC).", "The learned potential PET-MAD, first guess at the structure, which DFT may not use (4 atoms): 16 s on 4 vCPUs (AMD EPYC).", "The learned potential PET-MAD, relaxations of the shaken end members, with the choice of their supercell (96 atoms): 31 s on 4 vCPUs (Intel Xeon).", "HSE06 single point with band energies, 4 runs (4 atoms, bands at 2 k-points): from 12 s (24 k-points) to 16 s (144 k-points) on 16 vCPUs (AMD EPYC), summing to 54 s.", "icet and the learned potential PET-MAD, search for a special quasirandom structure, and its relaxation to start DFT from (96 atoms): 37 s on 4 vCPUs (Intel Xeon).", "r²SCAN+rVV10+SOC single point with band energies, 2 runs (4 atoms, 24 k-points, bands at 2 k-points): 10 to 11 s each on 4 vCPUs (AMD EPYC).", "HSE06 single point with unfolded bands (96 atoms, 1 k-point, bands at 1 k-point): 15 min on 32 vCPUs (AMD EPYC).", "Together these used 8.9 vCPU-hours.", "Its runs, timed or not, include those on its pure end members."]}}